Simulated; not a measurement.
{"formula": "Ce2Sm2C2I2Br3", "space_group": "C2/m", "property": "band gap", "method": {"name": "HSE06, without phonons or spin–orbit coupling", "program": "our DFT code", "known_error": "In our tests HSE06 left no gap in two magnets that are measured to have one of about 1 eV or more."}, "notes": ["The calculation keeps the crystal's symmetry, so it could miss a gap that needs orbitals or charges to order, or atoms to pair.", "The remaining notes are on the crystal's structure and ground state.", "Sm is calculated as trivalent, with its 4f electrons held in the core, so their moment and levels are left out. Its PAW file is pslibrary's, regenerated with an added f projector that was set by agreement with VASP.", "The ground state's values with spin–orbit coupling are our DFT code's without it, plus the changes that VASP finds in r²SCAN, since our DFT code can't add it with our PAW files that hold 4f electrons in the core.", "r²SCAN+rVV10 can give a metal moments that are too large, or that the real one lacks, and can choose the wrong order."], "caution": "The crystal's structure or ground state is in some doubt; see the notes after the results.", "structure": {"cell": {"a": 19.577, "b": 3.954, "c": 8.275, "beta": 103.21}, "sites": [["Ce", "4i", 0.4978, 0, 0.2968], ["Sm", "4i", 0.1541, 0, 0.5885], ["C", "4i", 0.0366, 0, 0.5194], ["I", "4i", 0.3307, 0, 0.6965], ["Br", "2a", 0, 0, 0], ["Br", "4i", 0.3371, 0, 0.1497]], "relaxed_in": "r²SCAN+rVV10", "starting_structure": "a calculated one from the Open Quantum Materials Database"}, "values": {"band_gap_eV": 0.0}, "ground_state": {"method": "r²SCAN+rVV10", "program": "our DFT code", "energy_above_hull_meV_per_atom": 0, "band_gap_eV": 0.0, "band_gap_with_spin_orbit_eV": 0.0, "magnetic_order_without_the_4f_moments_of_Sm": "ferromagnetic", "kind_of_order_is_decided_in_this_method": false}, "notes_on_the_results": {"notes": ["Neither spin has a gap at the Fermi level in HSE06.", "The remaining notes are on the crystal's structure and ground state.", "r²SCAN leaves the 4f electron of trivalent Ce at the Fermi level, which can make an insulator a metal. A partly filled 4f shell has several states in r²SCAN, and a calculation can end in one that is up to 0.1 eV per atom above the lowest. Sm is really divalent in salts such as its diiodide, but is held trivalent here. This crystal's salt-forming anions can't take three electrons from each Sm, so it may really hold Sm²⁺, with another gap, volume and energy, or lie above a mixture that does.", "The magnetic order is undecided, since the lowest states are too close to rank with confidence."]}, "run_times": {"this_property": ["Our DFT code, HSE06 single point with band energies, 2 runs (11 atoms, 63 k-points, bands at 15 k-points, spin-polarised): 15 to 65 min each on 32 vCPUs (Intel Xeon).", "Our DFT code, PBEsol+U single point, 2 runs (11 atoms, 12 k-points, spin-polarised): 64 to 90 s each on 4 vCPUs (Intel Xeon).", "Our DFT code, PBEsol+U single point (11 atoms, 12 k-points, spin-polarised): 3.1 min on 16 vCPUs (Intel Xeon).", "Our DFT code, PBEsol+U search for the lowest filling of the orbitals (11 atoms, 12 k-points, spin-polarised, light settings): 1.7 min on 4 vCPUs (Intel Xeon).", "Together these used 44 vCPU-hours."]}}